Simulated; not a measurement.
{"material": "amorphous Zr₀.₉Al₀.₁O₁.₉₅ on Si", "family": "amorphous insulators on silicon, germanium and other cubic channels", "design": {"channel": "Si", "host": "Zr", "guest": "Al", "share": 0.1, "nitrogen": 0}, "what": "one cell of amorphous Zr₀.₉Al₀.₁O₁.₉₅", "formula": "Al4Zr31O68", "method": "Quenched from the melt with the learned potential PET-MAD, which also gave the vibrations, and relaxed with its cell in r²SCAN (our DFT code). The gap with vibrations is from one snapshot, so its difference from the gap at rest is noisy. A gap is at Γ. It passes over one filled level for every 20 anions, and up to as many empty ones that are spread over fewer than ten atoms. The optical permittivity is from r²SCAN in VASP.", "check_against_measurements": {"summary": "This method failed its check, against internal photoemission from one group on 12 channels and photoemission from seven groups on silicon. Between channels, a change in the insulator's conduction edge over the channel's valence edge was 0.68 eV off (root mean square), where 0.5 was allowed and predicting no change gives 0.70. A change of insulator was 0.69 eV off for electrons, against 0.64, and 0.87 for holes, against 0.92. Without silica, both were about twice as far off as predicting no change. Against internal photoemission, the conduction edges of insulators other than silica lay 0.5 eV too low on silicon, on average, and 0.5 eV too high on germanium. Barriers for holes were 0.7 eV too high on average, and Al₂O₃'s and HfO₂'s on silicon 0.9 to 2.3 eV too high. Nine of the alloy channels weren't compared, SiGe among them. The channel's gap, which the barrier for electrons subtracts, is unchecked, as are the density, the permittivity and the bonds.", "properties": {}}, "caveats": ["By our own rule, a cell is partly crystallised if its cations' strongest Bragg peak is over half a perfect crystal's. Glassy ones have 0.15 to 0.4 of it, and some lie between.", "The hybrid's gaps of these glasses can miss those of real films by about 2 eV either way. Silica's is 9.9 eV against a measured 8.9 (Afanas'ev and Stesmans, 2000)."], "quench_ps": 13.8, "partly_crystallised": false, "density_g_cm3": 5.123, "optical_permittivity_zz": 4.375, "gap_ev": {"r2scan": 4.307, "hse06": 5.396, "dielectric_dependent_pbe0": 5.959, "dielectric_dependent_pbe0_with_vibrations": 5.606}, "cations": {"Al": {"anions_around": 4.5, "median_bond_angstrom": 1.808}, "Zr": {"anions_around": 6.613, "median_bond_angstrom": 2.136}}, "largest_force_left_ev_angstrom": 0.035, "structure_from_learned_potential": {"lattice_angstrom": [[10.936, 0.0, 0.0], [0.0, 10.936, 0.0], [0.0, 0.0, 10.936]], "sites_fractional": [["Al", 0.0109, 0.9967, 0.4816], ["Zr", 0.5717, 0.6148, 0.2906], ["O", 0.7188, 0.5715, 0.5465], ["O", 0.6556, 0.7896, 0.624], ["O", 0.992, 0.4857, 0.9573], ["O", 0.2594, 0.1088, 0.7477], ["O", 0.9761, 0.02, 0.9638], ["Zr", 0.3156, 0.9105, 0.1051], ["O", 0.9441, 0.2143, 0.1112], ["O", 0.7827, 0.9424, 0.8571], ["Al", 0.2212, 0.0942, 0.3517], ["O", 0.5223, 0.4651, 0.4154], ["Zr", 0.8001, 0.7497, 0.5095], ["O", 0.4634, 0.5525, 0.9102], ["Zr", 0.0462, 0.5459, 0.3351], ["Zr", 0.6091, 0.6133, 0.6944], ["Zr", 0.0257, 0.0327, 0.1559], ["O", 0.3659, 0.5605, 0.299], ["O", 0.2418, 0.7805, 0.684], ["O", 0.9321, 0.1322, 0.5258], ["Zr", 0.4627, 0.8813, 0.3696], ["O", 0.776, 0.3013, 0.6032], ["Zr", 0.7565, 0.0916, 0.4591], ["O", 0.9159, 0.7644, 0.6823], ["O", 0.7225, 0.4826, 0.2913], ["Zr", 0.0796, 0.7041, 0.6028], ["O", 0.8917, 0.7561, 0.0039], ["O", 0.068, 0.0243, 0.3363], ["O", 0.5712, 0.4162, 0.6911], ["O", 0.607, 0.0819, 0.8477], ["O", 0.6863, 0.0463, 0.6239], ["Al", 0.5341, 0.1796, 0.0916], ["O", 0.0634, 0.9753, 0.7465], ["Zr", 0.7937, 0.117, 0.9384], ["O", 0.3506, 0.1979, 0.4097], ["Zr", 0.4581, 0.3852, 0.8342], ["Zr", 0.3552, 0.5842, 0.5025], ["O", 0.3342, 0.7536, 0.9943], ["O", 0.2203, 0.5489, 0.9453], ["O", 0.4844, 0.7088, 0.4412], ["O", 0.4302, 0.9299, 0.7787], ["Zr", 0.0981, 0.1236, 0.8558], ["Zr", 0.8072, 0.3364, 0.1827], ["O", 0.8561, 0.9267, 0.4582], ["O", 0.7286, 0.5515, 0.8252], ["O", 0.5914, 0.0229, 0.3615], ["Zr", 0.2957, 0.6764, 0.8255], ["O", 0.1832, 0.6269, 0.4579], ["O", 0.3121, 0.4057, 0.51], ["O", 0.9686, 0.4279, 0.2004], ["O", 0.8583, 0.9643, 0.1851], ["O", 0.9566, 0.4219, 0.4511], ["Zr", 0.3529, 0.3735, 0.3053], ["O", 0.1772, 0.1686, 0.2046], ["Zr", 0.6319, 0.2125, 0.6926], ["Zr", 0.6915, 0.4009, 0.4564], ["O", 0.3265, 0.9841, 0.2862], ["O", 0.9526, 0.6711, 0.2176], ["O", 0.5906, 0.2288, 0.4915], ["Zr", 0.6352, 0.6025, 0.9898], ["O", 0.3869, 0.9424, 0.5211], ["O", 0.449, 0.2095, 0.7122], ["Zr", 0.288, 0.2496, 0.6063], ["O", 0.1357, 0.8875, 0.1282], ["O", 0.4979, 0.2448, 0.235], ["O", 0.1672, 0.5742, 0.7105], ["O", 0.4219, 0.6203, 0.678], ["O", 0.3039, 0.3978, 0.1258], ["Zr", 0.9586, 0.3112, 0.5859], ["Zr", 0.8207, 0.7884, 0.1844], ["Zr", 0.2481, 0.9549, 0.6358], ["O", 0.9539, 0.443, 0.7256], ["O", 0.7735, 0.249, 0.3468], ["O", 0.5219, 0.5363, 0.1304], ["O", 0.7104, 0.7491, 0.3443], ["O", 0.6635, 0.7203, 0.1212], ["O", 0.2993, 0.3795, 0.761], ["O", 0.1043, 0.8762, 0.5316], ["O", 0.1839, 0.1027, 0.519], ["O", 0.6977, 0.1891, 0.0848], ["O", 0.9555, 0.6633, 0.4641], ["Zr", 0.9542, 0.8576, 0.8446], ["Zr", 0.6181, 0.9058, 0.7668], ["Al", 0.505, 0.161, 0.3727], ["Zr", 0.0453, 0.6477, 0.0364], ["O", 0.1633, 0.6042, 0.1745], ["O", 0.6025, 0.7406, 0.8507], ["O", 0.1465, 0.2852, 0.9476], ["O", 0.1011, 0.7474, 0.8865], ["O", 0.1685, 0.3896, 0.3145], ["O", 0.4628, 0.2543, 0.9644], ["Zr", 0.4047, 0.0857, 0.8756], ["Zr", 0.117, 0.3267, 0.1344], ["O", 0.429, 0.7795, 0.2128], ["O", 0.7513, 0.4524, 0.038], ["Zr", 0.3369, 0.5871, 0.1058], ["O", 0.7049, 0.2808, 0.8519], ["Zr", 0.1228, 0.4293, 0.8191], ["Zr", 0.8363, 0.4109, 0.8673], ["O", 0.9209, 0.2173, 0.8432], ["O", 0.463, 0.0342, 0.0587], ["O", 0.2428, 0.036, 0.9647], ["O", 0.1145, 0.2764, 0.6854]]}, "structure_after_r2scan": {"lattice_angstrom": [[10.888, 0.028, -0.285], [0.028, 10.982, 0.079], [-0.285, 0.079, 10.916]], "sites_fractional": [["Al", 0.0293, 0.0001, 0.4956], ["Zr", 0.5588, 0.611, 0.2776], ["O", 0.7167, 0.5742, 0.5407], ["O", 0.6615, 0.795, 0.6218], ["O", 0.9996, 0.4625, 0.9616], ["O", 0.2786, 0.1006, 0.7429], ["O", 0.0014, 0.0302, 0.9588], ["Zr", 0.3302, 0.9107, 0.1074], ["O", 0.9376, 0.2139, 0.1144], ["O", 0.8044, 0.9298, 0.868], ["Al", 0.2305, 0.0845, 0.3526], ["O", 0.5122, 0.4446, 0.3973], ["Zr", 0.8024, 0.7453, 0.5119], ["O", 0.494, 0.5625, 0.8633], ["Zr", 0.0483, 0.5482, 0.3421], ["Zr", 0.6003, 0.6245, 0.692], ["Zr", 0.0365, 0.0345, 0.1596], ["O", 0.3561, 0.5552, 0.2957], ["O", 0.2017, 0.8073, 0.7477], ["O", 0.9414, 0.1384, 0.5187], ["Zr", 0.4825, 0.8679, 0.3786], ["O", 0.7772, 0.3148, 0.6118], ["Zr", 0.7651, 0.0876, 0.4612], ["O", 0.9287, 0.7692, 0.6767], ["O", 0.712, 0.4835, 0.2863], ["Zr", 0.0912, 0.7031, 0.5993], ["O", 0.8205, 0.71, 0.0228], ["O", 0.0717, 0.0162, 0.3402], ["O", 0.5152, 0.467, 0.6383], ["O", 0.6294, 0.084, 0.8573], ["O", 0.7123, 0.0423, 0.6321], ["Al", 0.533, 0.1843, 0.0965], ["O", 0.0507, 0.9998, 0.7234], ["Zr", 0.8067, 0.095, 0.9721], ["O", 0.3545, 0.191, 0.4156], ["Zr", 0.4689, 0.3859, 0.828], ["Zr", 0.3747, 0.5623, 0.5088], ["O", 0.335, 0.7514, 0.9967], ["O", 0.2563, 0.5316, 0.9338], ["O", 0.4935, 0.6884, 0.4417], ["O", 0.4493, 0.9349, 0.7715], ["Zr", 0.1243, 0.1192, 0.8501], ["Zr", 0.7976, 0.3411, 0.1854], ["O", 0.8682, 0.9272, 0.4596], ["O", 0.7389, 0.5643, 0.8111], ["O", 0.6002, 0.0201, 0.3672], ["Zr", 0.3116, 0.6737, 0.8253], ["O", 0.1904, 0.6165, 0.4656], ["O", 0.2987, 0.3935, 0.5005], ["O", 0.9548, 0.4431, 0.1932], ["O", 0.8524, 0.969, 0.1407], ["O", 0.9602, 0.4224, 0.4493], ["Zr", 0.3442, 0.3646, 0.3041], ["O", 0.1759, 0.1687, 0.2074], ["Zr", 0.6518, 0.2048, 0.6984], ["Zr", 0.6838, 0.4031, 0.4571], ["O", 0.3477, 0.9881, 0.2895], ["O", 0.9376, 0.6881, 0.2347], ["O", 0.5988, 0.2191, 0.4991], ["Zr", 0.6464, 0.6171, 0.9872], ["O", 0.4014, 0.9224, 0.5241], ["O", 0.4662, 0.2141, 0.7096], ["Zr", 0.2923, 0.2445, 0.6054], ["O", 0.1545, 0.9034, 0.1345], ["O", 0.4919, 0.2388, 0.2385], ["O", 0.171, 0.5798, 0.7188], ["O", 0.4023, 0.6749, 0.6627], ["O", 0.2878, 0.3942, 0.1272], ["Zr", 0.9595, 0.3127, 0.5853], ["Zr", 0.7972, 0.7972, 0.1887], ["Zr", 0.2725, 0.9419, 0.6408], ["O", 0.9601, 0.4344, 0.7315], ["O", 0.7705, 0.254, 0.3515], ["O", 0.5042, 0.5443, 0.1084], ["O", 0.695, 0.7676, 0.3497], ["O", 0.6347, 0.7237, 0.1359], ["O", 0.3016, 0.3708, 0.7509], ["O", 0.1278, 0.869, 0.53], ["O", 0.1929, 0.0899, 0.5208], ["O", 0.6947, 0.1999, 0.0866], ["O", 0.9571, 0.6574, 0.4711], ["Zr", 0.9747, 0.8675, 0.8289], ["Zr", 0.6392, 0.9085, 0.766], ["Al", 0.5061, 0.1531, 0.377], ["Zr", 0.9848, 0.6227, 0.0557], ["O", 0.1398, 0.5991, 0.1681], ["O", 0.61, 0.754, 0.8534], ["O", 0.1392, 0.2754, 0.9452], ["O", 0.0505, 0.7371, 0.9354], ["O", 0.1552, 0.3873, 0.3087], ["O", 0.4588, 0.2547, 0.9638], ["Zr", 0.4265, 0.0838, 0.8748], ["Zr", 0.102, 0.3329, 0.1314], ["O", 0.4241, 0.7761, 0.224], ["O", 0.752, 0.455, 0.0295], ["Zr", 0.315, 0.5888, 0.1097], ["O", 0.6492, 0.3412, 0.8216], ["Zr", 0.1331, 0.4252, 0.8213], ["Zr", 0.827, 0.4099, 0.859], ["O", 0.8506, 0.2165, 0.8455], ["O", 0.4801, 0.0332, 0.0611], ["O", 0.2631, 0.0294, 0.9546], ["O", 0.1147, 0.2635, 0.6902]]}, "run_times": ["r²SCAN and HSE06 on the channel's crystal in our DFT code (8 atoms): 26 s on 16 vCPUs (Intel Xeon).", "melt, quench and vibrations of the glass with PET-MAD, 6 runs (103 atoms): 2,084 to 2,220 s each on 4 vCPUs (AMD EPYC).", "r²SCAN relaxation of the glass in our DFT code, 6 runs (103 atoms): 127 to 911 s each on 16 vCPUs (AMD EPYC, Intel Xeon).", "levels of the glass in our DFT code, once with HSE06 and twice with dielectric-dependent PBE0, 6 runs (103 atoms): 203 to 425 s each on 16 vCPUs (AMD EPYC, Intel Xeon).", "melt and quench of the insulator on the channel with PET-MAD, 10 runs (216 atoms): 634 to 1,511 s each on 16 vCPUs (AMD EPYC, Intel Xeon).", "r²SCAN relaxation of the stack in our DFT code, 10 runs (216 atoms): 93 to 169 s each on 16 vCPUs (AMD EPYC, Intel Xeon)."]}